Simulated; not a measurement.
{"formula": "LiTaO3", "space_group": "R3c", "property": "a dopant's or impurity's charge states, levels and formation energy", "of": {"defect": "Ag on Li's site"}, "series": ["Guests on Li's site in LiTaO3 (R3c)", "Ag on Li's site in different crystals"], "results": {"r²SCAN": {"method": {"name": "r²SCAN supercell at one k-point, searched from several starting structures in PBEsol, corrected for its size, and set against HSE06's band edges, with the energies of the states that are stable or nearly so from a larger supercell of 190 atoms", "program": "VASP 6.6.1 for the supercells and the alignment of the band edges, and our DFT code for the host's permittivities, gap in HSE06 and competing phases, with our own scripts for the search, the relaxations and the size correction", "known_error": "As it's run here, against 33 measured levels of 4d and 5d metals on a site (21 in Si or Ge), this method was 0.18 eV off on average, or 14% of the gap (35% at worst), and mostly too high, where guessing mid-gap is 26% off. Any that it didn't find in the gap (5) count as at its edge. That passed our mark. The tests of the method as it's run here weren't blind: the calculation, and our rules for which values count, were refined after results on those cases had been seen, though nothing was fitted to them. Formation energies were checked only for 8 interstitial 3d metals in Si, and were 0.43 eV (16%) from measured ones on average, and mostly too low.", "formation_energies": "They are VASP's, all lowered by 0.08 eV, which is our DFT code's difference from it on single points at a charge of 0, each with its own elements. That is because VASP's PAW files here are lighter."}, "values": {"host_band_gap_in_HSE06_eV": 5.44, "stable_charges": [4, 3, 2, 1, 0], "further_charges_may_be_stable": true, "transition_levels": [{"charges": "+4/+3", "above_valence_band_eV": 0.99, "below_conduction_band_eV": 4.45}, {"charges": "+3/+2", "above_valence_band_eV": 1.16, "below_conduction_band_eV": 4.28}, {"charges": "+2/+1", "above_valence_band_eV": 1.77, "below_conduction_band_eV": 3.67}, {"charges": "+1/0", "above_valence_band_eV": 1.86, "below_conduction_band_eV": 3.58}], "formation_energy_with_fermi_level_at_valence_band_top_eV": {"+4": -4.81, "+3": -3.82, "+2": -2.66, "+1": -0.9, "0": 0.96}, "formation_energy_with_fermi_level_in_mid_gap_eV": 0.96, "growth_for_these_energies": {"favours_the_defect": "most", "chemical_potentials_from_elements_at_0_K_eV": {"Ag": 0.0, "Li": -3.31}, "in_equilibrium_with": ["elemental Ag", "O₂ gas at 1000 K and 1 bar", "solid LiTa₃O₈ from the Materials Project"]}, "unpaired_electrons": {"+4": 0, "+3": 1, "+2": 2, "+1": 1, "0": 0}}, "bader_charges": {"method": "Bader's partition of r²SCAN's density in our DFT code, on VASP's structures and spins, in units of e. They are usually much smaller than formal charges.", "by_the_cell's_charge": {"+4": {"guest": 1.55, "atom_that_it_replaces": 0.91, "nearest_neighbours": [{"element": "O", "count": 6, "mean_charge": -1.09, "in_the_perfect_crystal": -1.32}]}, "+3": {"guest": 1.39, "atom_that_it_replaces": 0.91, "nearest_neighbours": [{"element": "O", "count": 6, "mean_charge": -1.15, "in_the_perfect_crystal": -1.32}]}, "+2": {"guest": 1.23, "atom_that_it_replaces": 0.91, "nearest_neighbours": [{"element": "O", "count": 6, "mean_charge": -1.21, "in_the_perfect_crystal": -1.32}]}, "+1": {"guest": 1.01, "atom_that_it_replaces": 0.91, "nearest_neighbours": [{"element": "O", "count": 6, "mean_charge": -1.26, "in_the_perfect_crystal": -1.32}]}, "0": {"guest": 0.68, "atom_that_it_replaces": 0.91, "nearest_neighbours": [{"element": "O", "count": 3, "mean_charge": -1.27, "in_the_perfect_crystal": -1.32}]}}}, "second_code": {"method": "Our DFT code repeated the stable states in r²SCAN as single points on VASP's structures and spins, with its own PAW files and its own energies of the elements. It then searched each for a lower electronic state, with the spin free and the atoms held. The structures, the band edges, any change in a larger supercell and any hydrogen-like estimate are taken from the first calculation, so those aren't checked.", "levels_above_valence_band": {"(+4/+3)": {"VASP_eV": 0.99, "dft_eV": 1.02, "difference_as_percent_of_the_gap": 0.6}, "(+3/+2)": {"VASP_eV": 1.16, "dft_eV": 1.17, "difference_as_percent_of_the_gap": 0.3}, "(+2/+1)": {"VASP_eV": 1.77, "dft_eV": 1.77, "difference_as_percent_of_the_gap": 0.1}, "(+1/0)": {"VASP_eV": 1.86, "dft_eV": 1.85, "difference_as_percent_of_the_gap": -0.1}}, "formation_energy_from_the_elements_in_mid_gap": {"VASP_eV": 4.35, "dft_eV": 4.27, "difference_as_percent": -1.8}, "search_by_charge": {"+4": "It found no state more than 0.05 eV lower.", "+3": "It found no state more than 0.05 eV lower.", "+2": "It found no state more than 0.05 eV lower.", "+1": "It found no state more than 0.05 eV lower.", "0": "It found no state more than 0.05 eV lower."}}, "g0w0": {"method": "Our DFT code ran G₀W₀ from r²SCAN, without spin–orbit coupling, on the host's own cell, with a k-mesh of 3×3×3, and on the defect's closed shells, with the supercell's 80 sites and one k-point. A closed shell's quasiparticle gives the level with the atoms held, and our own code corrects that for the cell's size, taking its charge as a point. VASP's energy of the relaxation that follows is added where an electron leaves, and subtracted where one arrives. A level that takes several electrons at once is the mean of its steps. These levels weren't converged in the cell's size or checked against measurements, and a d or f level can depend strongly on the functional from which G₀W₀ starts.", "host's_gap_eV": 5.8, "levels": {"(+4/+3)": {"r²SCAN's_level_as_percent_of_HSE06's_gap": 18, "G₀W₀'s_level_above_its_valence_band_eV": 0.88, "as_percent_of_its_gap": 15, "steps": [{"from_charge": 4, "to_charge": 3, "G₀W₀'s_level_with_the_atoms_held_eV": 1.79, "r²SCAN's_relaxation_energy_eV": 0.92, "change_in_a_larger_supercell_eV": 0.01}]}, "(+1/0)": {"r²SCAN's_level_as_percent_of_HSE06's_gap": 34, "G₀W₀'s_level_above_its_valence_band_eV": 1.7, "as_percent_of_its_gap": 29, "steps": [{"from_charge": 0, "to_charge": 1, "G₀W₀'s_level_with_the_atoms_held_eV": 0.84, "r²SCAN's_relaxation_energy_eV": 0.93, "change_in_a_larger_supercell_eV": -0.07}]}}}}, "HSE06": {"method": {"name": "HSE06 supercell at one k-point, with the atoms relaxed from where r²SCAN left them after a search in PBEsol, and also from where the other hybrid did, and corrected for its size, with r²SCAN's changes of energy in a larger supercell of 190 atoms", "program": "Our DFT code, after the semilocal runs in VASP 6.6.1, with our own scripts for the search, the relaxations and the size correction", "known_error": "As it's run here, against 33 measured levels of 4d and 5d metals on a site (21 in Si or Ge), this method was 0.12 eV off on average, or 10% of the gap (32% at worst), and mostly too high, where guessing mid-gap is 26% off. Any that it didn't find in the gap (6) count as at its edge. That passed our mark. The tests of the method as it's run here weren't blind: the calculation, and our rules for which values count, were refined after results on those cases had been seen, though nothing was fitted to them."}, "values": {"host_band_gap_eV": 5.43, "stable_charges": [4, 3, 2, 1, 0], "further_charges_may_be_stable": true, "transition_levels": [{"charges": "+4/+3", "above_valence_band_eV": 0.77, "below_conduction_band_eV": 4.65}, {"charges": "+3/+2", "above_valence_band_eV": 0.92, "below_conduction_band_eV": 4.5}, {"charges": "+2/+1", "above_valence_band_eV": 1.52, "below_conduction_band_eV": 3.91}, {"charges": "+1/0", "above_valence_band_eV": 1.66, "below_conduction_band_eV": 3.76}], "capture_of_a_carrier": {"charge_before": 1, "captures": "electron", "zero_phonon_line_eV": 3.76, "relaxation_energy_eV": 1.47, "mean_phonon_energy_meV": 57, "huang_rhys_factor": 25.7, "classical_barrier_to_nonradiative_capture_eV": 0.9, "emission_peak_if_radiative_eV": 2.3, "emission_width_at_300_K_eV": 0.76}}}, "DD-RSH-CAM": {"method": {"name": "DD-RSH-CAM supercell at one k-point, with the atoms relaxed from where r²SCAN left them after a search in PBEsol, and also from where the other hybrid did, and corrected for its size, with r²SCAN's changes of energy in a larger supercell of 190 atoms", "program": "Our DFT code, after the semilocal runs in VASP 6.6.1, with our own scripts for the search, the relaxations and the size correction", "known_error": "As it's run here, against 31 measured levels of 4d and 5d metals on a site (21 in Si or Ge), this method was 0.17 eV off on average, or 13% of the gap (32% at worst), and mostly too high, where guessing mid-gap is 25% off. Any that it didn't find in the gap (6) count as at its edge. That passed our mark. It gave no value for 2 more. The tests of the method as it's run here weren't blind: the calculation, and our rules for which values count, were refined after results on those cases had been seen, though nothing was fitted to them."}, "values": {"host_band_gap_eV": 6.54, "stable_charges": [4, 3, 2, 1, 0], "further_charges_may_be_stable": true, "transition_levels": [{"charges": "+4/+3", "above_valence_band_eV": 1.12, "below_conduction_band_eV": 5.42}, {"charges": "+3/+2", "above_valence_band_eV": 1.48, "below_conduction_band_eV": 5.06}, {"charges": "+2/+1", "above_valence_band_eV": 2.1, "below_conduction_band_eV": 4.45}, {"charges": "+1/0", "above_valence_band_eV": 2.25, "below_conduction_band_eV": 4.29}], "capture_of_a_carrier": {"charge_before": 1, "captures": "electron", "zero_phonon_line_eV": 4.29, "relaxation_energy_eV": 1.51, "mean_phonon_energy_meV": 57, "huang_rhys_factor": 26.3, "classical_barrier_to_nonradiative_capture_eV": 1.28, "emission_peak_if_radiative_eV": 2.78, "emission_width_at_300_K_eV": 0.77}}}}, "formation_energy_from_the_elements_in_mid_gap": {"about": "The guest comes from its element at 0 K, and any atom that it replaces returns to its own, so no compound limits their chemical potentials. The Fermi level is in the middle of HSE06's gap, and each method has its own lowest charge there. The elements have r²SCAN's structures and magnetic orders in each method, but for weak moments and moves worth under 0.05 eV, and any change that r²SCAN found in a larger supercell is added in each. Unless it's noted otherwise, the r²SCAN and rev-vdW-DF2 values are VASP's, shifted by our DFT code's difference from it on single points in r²SCAN. The HSE06 value comes from the same code and supercells as its levels, with no dispersion forces. The rev-vdW-DF2 value comes from single points in VASP on r²SCAN's structures and spins, at each charge within 0.5 eV of the lowest in r²SCAN. HSE06's and rev-vdW-DF2's formation energies haven't been checked against measurements.", "r²SCAN": {"program": "VASP, shifted towards our DFT code", "charge": 0, "energy_eV": 4.27}, "HSE06": {"program": "our DFT code", "charge": 0, "energy_eV": 4.26, "by_charge_with_fermi_level_at_valence_band_top_eV": {"+4": -0.62, "+3": 0.15, "+2": 1.08, "+1": 2.6, "0": 4.26}}, "rev-vdW-DF2": {"program": "VASP, shifted towards our DFT code", "charge": 0, "energy_eV": 4.35}, "agreement": {"on_the_sign": "they agree", "spread_eV": 0.09, "spread_as_percent_of_the_mean_size": 2}}, "explaining_quantities": {"about": "These are for the first supercell, and the charges that came out stable, except those whose energy is only an estimate. Each functional relaxes from the last one's structure, and stops once it's predicted to gain under 8 meV more (16 in r²SCAN, after its first step), so distances may be a few hundredths of an Å off its own minimum, or still the last one's. One k-point can split bonds that should be equal, by as much as 6% for a soft centre in a narrow gap, and so a splitting of that size doesn't show a real distortion. A guest's move off its site may be false too. Orbitals are Kohn–Sham ones at the supercell's one k-point, which misses the band edges, and count from that functional's own valence-band top with no correction for the cell's charge, so they aren't transition levels. The nearest atoms needn't all be bonded.", "host_band_edges_on_r²SCAN's_structure_with_the_mean_potentials_aligned": {"r²SCAN": {"valence_band_top_eV": 0.0, "conduction_band_bottom_eV": 4.33}, "HSE06": {"valence_band_top_eV": -0.72, "conduction_band_bottom_eV": 4.71}}, "host_static_permittivity_in_r²SCAN_principal_values": [34.2, 39.5, 39.5], "r²SCAN": {"moments_and_shares": "within VASP's atomic spheres", "nearest_atoms_of_the_replaced_atom_Å": {"O": [2.03, 2.03, 2.03, 2.27, 2.28, 2.28]}, "by_charge": {"+4": {"nearest_atoms_Å": {"O": [2.01, 2.01, 2.02, 2.03, 2.03, 2.04]}, "guest_off_its_site_Å": 0.25, "largest_move_of_a_host_atom_Å": 0.19, "the_cell's_moment_μB": 0, "highest_filled_orbital": {"eV": -0.07, "percent_on_the_guest": 0}, "lowest_empty_orbital": {"eV": 0.85, "percent_on_the_guest": 35}}, "+3": {"nearest_atoms_Å": {"O": [2.04, 2.04, 2.05, 2.05, 2.19, 2.2]}, "guest_off_its_site_Å": 0.18, "largest_move_of_a_host_atom_Å": 0.17, "the_cell's_moment_μB": 1, "moment_on_the_guest_μB": 0.3, "highest_filled_orbital": {"eV": 0.26, "percent_on_the_guest": 30}, "lowest_empty_orbital": {"eV": 0.95, "percent_on_the_guest": 37}}, "+2": {"nearest_atoms_Å": {"O": [2.13, 2.13, 2.14, 2.19, 2.2, 2.2]}, "guest_off_its_site_Å": 0.09, "largest_move_of_a_host_atom_Å": 0.13, "the_cell's_moment_μB": 2, "moment_on_the_guest_μB": 0.71, "highest_filled_orbital": {"eV": 0.44, "percent_on_the_guest": 32}, "lowest_empty_orbital": {"eV": 1.51, "percent_on_the_guest": 43}}, "+1": {"nearest_atoms_Å": {"O": [2.12, 2.15, 2.27, 2.27, 2.27, 2.47]}, "guest_off_its_site_Å": 0.04, "largest_move_of_a_host_atom_Å": 0.25, "the_cell's_moment_μB": 1, "moment_on_the_guest_μB": 0.44, "highest_filled_orbital": {"eV": 0.98, "percent_on_the_guest": 46}, "lowest_empty_orbital": {"eV": 1.62, "percent_on_the_guest": 50}}, "0": {"nearest_atoms_Å": {"O": [2.19, 2.19, 2.19, 2.69, 2.7, 2.71]}, "guest_off_its_site_Å": 0.47, "largest_move_of_a_host_atom_Å": 0.27, "the_cell's_moment_μB": 0, "highest_filled_orbital": {"eV": 1.14, "percent_on_the_guest": 61}, "lowest_empty_orbital": {"eV": 4.44, "percent_on_the_guest": 0}}}}, "HSE06": {"moments_and_shares": "Hirshfeld's and Voronoi's, in our DFT code", "nearest_atoms_of_the_replaced_atom_Å": {"O": [2.04, 2.04, 2.05, 2.28, 2.28, 2.29]}, "by_charge": {"+4": {"nearest_atoms_Å": {"O": [1.98, 1.98, 2.02, 2.02, 2.02]}, "guest_off_its_site_Å": 0.29, "largest_move_of_a_host_atom_Å": 0.19, "the_cell's_moment_μB": 0, "highest_filled_orbital": {"eV": -0.08, "percent_on_the_guest": 0}, "lowest_empty_orbital": {"eV": 2.01, "percent_on_the_guest": 31}}, "+3": {"nearest_atoms_Å": {"O": [2.0, 2.0, 2.01, 2.03, 2.16, 2.21]}, "guest_off_its_site_Å": 0.23, "largest_move_of_a_host_atom_Å": 0.17, "the_cell's_moment_μB": 1, "moment_on_the_guest_μB": 0.3, "highest_filled_orbital": {"eV": 0.18, "percent_on_the_guest": 21}, "lowest_empty_orbital": {"eV": 2.19, "percent_on_the_guest": 35}}, "+2": {"nearest_atoms_Å": {"O": [2.14, 2.14, 2.14, 2.16, 2.16, 2.16]}, "guest_off_its_site_Å": 0.15, "largest_move_of_a_host_atom_Å": 0.13, "the_cell's_moment_μB": 2, "moment_on_the_guest_μB": 0.78, "highest_filled_orbital": {"eV": 0.33, "percent_on_the_guest": 24}, "lowest_empty_orbital": {"eV": 2.66, "percent_on_the_guest": 39}}, "+1": {"nearest_atoms_Å": {"O": [2.11, 2.15, 2.24, 2.26, 2.27, 2.46]}, "guest_off_its_site_Å": 0.03, "largest_move_of_a_host_atom_Å": 0.23, "the_cell's_moment_μB": 1, "moment_on_the_guest_μB": 0.5, "highest_filled_orbital": {"eV": 0.83, "percent_on_the_guest": 32}, "lowest_empty_orbital": {"eV": 2.84, "percent_on_the_guest": 49}}, "0": {"nearest_atoms_Å": {"O": [2.19, 2.19, 2.19, 2.7, 2.7, 2.71]}, "guest_off_its_site_Å": 0.47, "largest_move_of_a_host_atom_Å": 0.26, "the_cell's_moment_μB": 0, "highest_filled_orbital": {"eV": 0.98, "percent_on_the_guest": 49}, "lowest_empty_orbital": {"eV": 5.58, "percent_on_the_guest": 0}}}}, "DD-RSH-CAM": {"moments_and_shares": "Hirshfeld's and Voronoi's, in our DFT code", "nearest_atoms_of_the_replaced_atom_Å": {"O": [2.06, 2.06, 2.06, 2.28, 2.29, 2.3]}, "by_charge": {"+4": {"nearest_atoms_Å": {"O": [2.01, 2.01, 2.01]}, "guest_off_its_site_Å": 0.32, "largest_move_of_a_host_atom_Å": 0.21, "the_cell's_moment_μB": 0, "highest_filled_orbital": {"eV": -0.05, "percent_on_the_guest": 0}, "lowest_empty_orbital": {"eV": 3.26, "percent_on_the_guest": 31}}, "+3": {"nearest_atoms_Å": {"O": [1.99, 1.99, 2.0, 2.03, 2.3, 2.37]}, "guest_off_its_site_Å": 0.26, "largest_move_of_a_host_atom_Å": 0.25, "the_cell's_moment_μB": 1, "moment_on_the_guest_μB": 0.1, "highest_filled_orbital": {"eV": 0.03, "percent_on_the_guest": 10}, "lowest_empty_orbital": {"eV": 3.69, "percent_on_the_guest": 39}}, "+2": {"nearest_atoms_Å": {"O": [2.15, 2.15, 2.15, 2.15, 2.16, 2.16]}, "guest_off_its_site_Å": 0.16, "largest_move_of_a_host_atom_Å": 0.13, "the_cell's_moment_μB": 2, "moment_on_the_guest_μB": 0.78, "highest_filled_orbital": {"eV": 0.04, "percent_on_the_guest": 14}, "lowest_empty_orbital": {"eV": 3.89, "percent_on_the_guest": 39}}, "+1": {"nearest_atoms_Å": {"O": [2.12, 2.16, 2.22, 2.25, 2.29, 2.45]}, "guest_off_its_site_Å": 0.03, "largest_move_of_a_host_atom_Å": 0.23, "the_cell's_moment_μB": 1, "moment_on_the_guest_μB": 0.55, "highest_filled_orbital": {"eV": 0.68, "percent_on_the_guest": 25}, "lowest_empty_orbital": {"eV": 4.16, "percent_on_the_guest": 53}}, "0": {"nearest_atoms_Å": {"O": [2.2, 2.2, 2.2, 2.69, 2.7, 2.7]}, "guest_off_its_site_Å": 0.46, "largest_move_of_a_host_atom_Å": 0.25, "the_cell's_moment_μB": 0, "highest_filled_orbital": {"eV": 0.86, "percent_on_the_guest": 42}, "lowest_empty_orbital": {"eV": 6.71, "percent_on_the_guest": 0}}}}}, "structure": {"host": {"relaxed_in": "r²SCAN", "relaxed_by": "our DFT code", "cell": {"a": 5.137, "c": 13.801}, "sites": [["Li", "6a", 0, 0, 0], ["Ta", "6a", 0, 0, 0.2171], ["O", "18b", 0.0471, 0.3436, 0.286]], "starting_structure": "a measured one from the Crystallography Open Database"}, "defect_in_r²SCAN": {"supercell_vectors_Å": [[5.137, -8.898, 0.0], [-5.137, -8.898, 0.0], [-5.137, -2.966, -9.201]], "the_16_nearest_atoms_from_the_guest_by_charge_Å": {"+4": [["O", 0.63, -1.38, 1.32], ["O", 0.88, 1.24, 1.32], ["O", -1.52, 0.15, 1.33], ["O", -0.9, -1.59, -0.89], ["O", -0.94, 1.57, -0.89], ["O", 1.83, 0.03, -0.9], ["Ta", 0.0, 0.0, 2.92], ["Ta", 2.74, 1.53, 0.38], ["Ta", -0.06, -3.14, 0.37], ["Ta", -2.7, 1.61, 0.38], ["O", 1.53, -2.8, -0.9], ["O", -3.19, 0.09, -0.91], ["O", 1.66, 2.73, -0.91], ["Ta", 0.07, 3.04, -1.92], ["Ta", -2.67, -1.45, -1.93], ["Ta", 2.59, -1.59, -1.93]], "+3": [["O", 1.84, 0.04, -0.86], ["O", -1.52, 0.15, 1.36], ["O", 0.88, 1.23, 1.38], ["O", -0.91, -1.64, -0.84], ["O", -1.06, 1.71, -0.88], ["O", 0.63, -1.48, 1.5], ["Ta", -0.01, -0.01, 2.93], ["Ta", 2.69, 1.54, 0.45], ["Ta", -0.04, -3.1, 0.49], ["Ta", -2.69, 1.61, 0.45], ["O", 1.53, -2.8, -0.83], ["O", 1.63, 2.75, -0.83], ["O", -3.22, 0.08, -0.84], ["Ta", 2.58, -1.57, -1.86], ["O", 1.0, -1.31, -3.14], ["Ta", 0.02, 3.04, -1.84]], "+2": [["O", 1.98, 0.07, -0.79], ["O", -0.95, -1.74, -0.79], ["O", -1.05, 1.69, -0.79], ["O", 0.63, -1.44, 1.53], ["O", 0.93, 1.27, 1.53], ["O", -1.57, 0.18, 1.54], ["Ta", 0.0, 0.0, 3.0], ["Ta", -0.03, -3.08, 0.57], ["Ta", 2.68, 1.53, 0.57], ["Ta", -2.67, 1.57, 0.57], ["O", 1.55, -2.79, -0.74], ["O", 1.63, 2.75, -0.73], ["O", -3.2, 0.05, -0.74], ["O", 1.01, -1.31, -3.04], ["O", 0.63, 1.54, -3.04], ["O", -1.66, -0.21, -3.04]], "+1": [["O", 2.0, 0.05, -0.69], ["O", -0.96, -1.81, -0.66], ["O", -1.16, 1.81, -0.7], ["O", 0.93, 1.24, 1.66], ["O", -1.57, 0.16, 1.64], ["O", 0.64, -1.57, 1.81], ["Ta", 0.0, -0.04, 3.07], ["Ta", 2.64, 1.51, 0.7], ["Ta", 0.0, -3.05, 0.76], ["Ta", -2.66, 1.53, 0.71], ["O", 1.6, 2.75, -0.6], ["O", 1.55, -2.81, -0.59], ["O", -3.21, 0.03, -0.61], ["O", 0.98, -1.33, -2.89], ["O", 0.62, 1.52, -2.9], ["O", -1.66, -0.22, -2.9]], "0": [["O", 2.17, 0.08, -0.24], ["O", -1.04, -1.91, -0.23], ["O", -1.17, 1.83, -0.24], ["O", 0.63, -1.48, 2.15], ["O", 0.95, 1.31, 2.16], ["O", -1.62, 0.18, 2.16], ["O", 0.98, -1.32, -2.46], ["O", 0.63, 1.53, -2.47], ["O", -1.67, -0.21, -2.46], ["O", 1.61, 2.76, -0.16], ["Ta", 2.57, 1.5, 1.17], ["O", 1.56, -2.8, -0.17], ["Ta", -0.02, -3.0, 1.17], ["O", -3.22, 0.03, -0.17], ["Ta", -2.63, 1.49, 1.17], ["Ta", 2.6, -1.54, -1.18]]}}}, "notes": {"on all the methods": ["Charges from +4 to −2 were calculated, in a supercell of 80 atoms whose images lie 10.3 Å apart. There, at one mean-value k-point, away from Γ, VASP relaxed 86 defect structures with PBEsol, and then, with r²SCAN, the best at each charge that the defect held. A relaxation stops, often at its first step in the second functional, once it is predicted to gain under 4 meV more in the first or 8 meV in the second (16 after its first step), and that gain is counted. One that runs out of steps may have up to 50 meV left. The size correction (after Kumagai and Oba) uses a static permittivity of 34 to 39 by axis. Of the structures in PBEsol, 36 began from random distortions, at charges of +4, +3, +2, +1 and 0. Where PBEsol left other forms near the best there, the lowest few were relaxed in r²SCAN too. Last, eight in PBEsol began from the best structure of a nearby charge. That stage found no clearly lower state that is counted. Since the first supercell's size can decide between close structures, one more of them, at a charge of +4, was relaxed in r²SCAN in a larger one too. For the charge +4 such a structure lies 0.29 eV (5% of HSE06's gap) below the earlier choice there, and 0.10 eV above it in the first supercell. It takes that one's place in both cells. A structure that was replaced didn't go on to the hybrids, in which it could be the lower.", "No charge more positive than +4 was calculated, though it may reach one, so a level may be missing, and the formation energy too high.", "An electron that might trap itself beside it wasn't sought.", "Only the nearest neighbours are listed, so longer bonds may be left out.", "Every value leaves out spin–orbit coupling, which in r²SCAN narrows the host's gap by 0.12 eV (3%).", "The host was relaxed with its symmetry kept. On a coarser k-mesh that both codes took, VASP's gap with the supercell's PAW files differs from our DFT code's in HSE06 by −0.098 eV (−1.8%), and in DD-RSH-CAM by −0.198 eV (−3.0%). The conduction-band bottom is set by our DFT code's gap, so depths below it from VASP's cells would change by as much against VASP's own.", "DD-RSH-CAM's share of exact exchange comes from the electronic permittivity in r²SCAN, and wasn't made self-consistent. Fitted to the screening in the random-phase approximation on r²SCAN's bands, its inverse range is 1.42 Å⁻¹.", "The search can still miss a lower structure. In 91 settled defects of a random sample, twelve further random starting structures at each charge that they held lowered the least energy at some Fermi level by over 0.1 eV in 11, in r²SCAN's first supercell. The median of those falls was 0.4 eV (17% of the gap), and the largest 1.9 eV. Counting unstable charges too, 27 of 424 states fell by over 0.1 eV. This record's values include no such further random structures.", "To scale any error here, 0.1 eV is 1.8% of this crystal's gap in HSE06. The tests and other runs of ours that the methods' notes cite mostly used earlier builds of the programs."], "on r²SCAN": ["Aligned by the mean electrostatic potential, HSE06's valence-band top lies 0.72 eV below r²SCAN's, and its conduction-band bottom 0.38 eV above r²SCAN's, whose gap is 4.33 eV with the supercell's settings. Unless it is said below, a deep level stays put while those edges move, so its depth changes by that edge's shift.", "With r²SCAN, VASP also relaxed the states that are stable or nearly so in a larger supercell, of 190 atoms whose images lie 13.7 Å apart, and corrected them likewise. That changed their energies by −0.01 eV at +4, 0.00 eV at +3, +0.02 eV at +2, +0.01 eV at +1 and −0.06 eV at 0. The results include those changes, while the structures and the relaxation that follows a capture are the first cell's. Any other charge takes the change of the nearest one that was repeated, or of that one's earlier structure where the larger cell chose another. Counting from the valence-band top, and with the structures that the larger cell chose, the first cell alone gave (+4/+3) at 0.98 eV; (+3/+2) at 1.13 eV; (+2/+1) at 1.77 eV; (+1/0) at 1.93 eV.", "At a charge of 0, it has 3 O at 2.19 Å, where Li had 6 O at 2.04 to 2.28 Å (of which 3 O are now 2.70 Å away), and lies 0.5 Å off the site. At a charge of +1, with one unpaired electron and 45% of the atoms' spin on one Ag, it has 6 O at 2.12 to 2.47 Å, where Li had 6 O at 2.04 to 2.28 Å. At a charge of +2, with two unpaired electrons and 37% of the atoms' spin on one Ag, it has 6 O at 2.13 to 2.20 Å, where Li had 6 O at 2.04 to 2.28 Å. At a charge of +3, with one unpaired electron and 76% of the atoms' spin on one Ag and two O, it has 6 O at 2.04 to 2.20 Å, where Li had 6 O at 2.04 to 2.28 Å. At a charge of +4, it has 6 O at 2.01 to 2.04 Å, where Li had 6 O at 2.04 to 2.28 Å.", "Of that relaxation, 0.38 eV is the correction for the cell's size, mostly for the ions' polarisation beyond it. The motion and its forces are only those within the cell. By the forces that set off that motion, the phonons' mean energy is 53 meV, and so the Huang–Rhys factor is 24. That makes the band 0.61 eV wide at half its height in the cold, and 0.70 eV at 300 K. The two states' parabolas cross 1.0 eV up, which is the classical barrier to capture without light. Any error in HSE06's gap passes into these energies. Stiff modes rule the phonons' mean energy, so the Huang–Rhys factor is a lower bound. This isn't the light of a transition within Ag's own d or f shells, which wasn't calculated. In our tests of an earlier version of this method in GaN, emission peaks were 0.15 to 0.9 eV too low, or 4 to 26% of its gap.", "Where Ag has a partly filled d or f shell, its levels are less sure, since r²SCAN misplaces such a shell.", "O₂ is taken as no richer than at 1000 K and 1 bar, and all else is at 0 K. With the Fermi level less than 1.33 eV above the valence-band top its energy is below zero, so it would form until it had pushed the Fermi level back.", "The charges +3 and +1 are stable by 0.08 eV at most, which is within this method's error, so they may not all be stable. In such a compound of Ta, HSE06's gap may be too wide as well as too narrow, and the levels' depths err with it. The edges' error also passes into the formation energies of charged states, and of those with a shallow or localised carrier.", "The chemical potentials rest on energies at 0 K in r²SCAN, by our DFT code, of the elements, the host and any competing phases, each relaxed within its symmetry and searched for lower magnetic states in small cells. Those phases were picked from lists of known and predicted crystals by earlier calculations and learned potentials' estimates, so one may have been missed. Unmeasured cells that seem to be only the host with a little of the guest weren't counted."], "on HSE06": ["Our DFT code then relaxed the perfect cell and six of the defect's structures in HSE06, on the same lattice. The perfect cell's atoms moved by up to 0.02 Å, which gained 0.08 eV, and the defect's structures were given the same moves beforehand. The valence-band top and the gap of 5.43 eV are HSE06's by our DFT code for the crystal's own cell, whose atoms were relaxed likewise, but on a k-mesh and with its symmetry kept. That narrowed the gap by 0.01 eV.", "At each structure's end our DFT code searched for a lower electronic state, with the net spin free. The atoms were held in that search, so it can miss a state that is lower only once they have moved. For the states that count it found none more than 0.03 eV lower.", "At a charge of +3 the defect was also relaxed from the structure and spin that it has in DD-RSH-CAM, which gave no clearly lower state that it holds tightly.", "With r²SCAN, VASP also relaxed the states that are stable or nearly so in a larger supercell, of 190 atoms whose images lie 13.7 Å apart, and corrected them likewise. That changed their energies by −0.01 eV at +4, 0.00 eV at +3, +0.02 eV at +2, +0.01 eV at +1 and −0.06 eV at 0. HSE06 wasn't run in that cell, and its energies at those charges are given the same changes. Any other charge takes the change of the nearest one that was repeated, or of that one's earlier structure where the larger cell chose another.", "As the Fermi level rises through the gap, the defect's charge goes from +4 to +3, then +2, then +1, then 0. (+4/+3) lies 0.77 eV above the valence-band top and 4.65 eV below the conduction-band bottom. (+3/+2) lies 0.92 eV above the valence-band top and 4.50 eV below the conduction-band bottom. (+2/+1) lies 1.52 eV above the valence-band top and 3.91 eV below the conduction-band bottom. (+1/0) lies 1.66 eV above the valence-band top and 3.76 eV below the conduction-band bottom. No negative state was found to be stable in the gap.", "Counting from the valence-band top, the study from r²SCAN's energies, in HSE06's gap of 5.44 eV on r²SCAN's structure, has (+4/+3) at 0.99 eV; (+3/+2) at 1.16 eV; (+2/+1) at 1.77 eV; (+1/0) at 1.86 eV.", "The defect's own relaxation in HSE06 gained 0.09 eV at +4, 0.07 eV at +3, 0.04 eV at +2, 0.02 eV at +1 and 0.01 eV at 0.", "At a charge of +1 the defect can capture an electron from the conduction-band bottom, which frees 3.76 eV. The atoms then move, by 5.3 amu^½ Å in mass-weighted distance, and give 1.47 eV to phonons, so the emission peaks at 2.30 eV. Of that relaxation, 0.40 eV is the correction for the cell's size, mostly for the ions' polarisation beyond it. The motion and its forces are only those within the cell. By the forces that set off that motion, the phonons' mean energy is 57 meV, and so the Huang–Rhys factor is 26. That makes the band 0.68 eV wide at half its height in the cold, and 0.76 eV at 300 K. The two states' parabolas cross 0.90 eV up, which is the classical barrier to capture without light. Any error in HSE06's gap passes into these energies. Stiff modes rule the phonons' mean energy, so the Huang–Rhys factor is a lower bound. This isn't the light of a transition within Ag's own d or f shells, which wasn't calculated. This hybrid's light, as it's calculated here, wasn't checked against measurement.", "Where Ag has a partly filled d or f shell, its levels are less sure, since its starting structures and spins come from semilocal functionals, and a hybrid too can misplace such a shell.", "The charges +3 and +1 are stable by 0.08 eV at most, which is within this method's error, so they may not all be stable. In such a compound of Ta, HSE06's gap may be too wide as well as too narrow, and the levels' depths err with it.", "The search can miss holes that are trapped on separate anions, and the hybrid was given a further start for them only where its notes say so, on one choice of atoms. So a state with several holes may lie lower than any here, by some tenths of an eV or more, which would move or add levels on the valence band's side."], "on DD-RSH-CAM": ["Our DFT code then relaxed the perfect cell and six of the defect's structures in DD-RSH-CAM, on the same lattice. The perfect cell's atoms moved by up to 0.04 Å, which gained 0.30 eV, and the defect's structures were given the same moves beforehand. The valence-band top and the gap of 6.54 eV are DD-RSH-CAM's by our DFT code for the crystal's own cell, whose atoms were relaxed likewise, but on a k-mesh and with its symmetry kept. That narrowed the gap by 0.01 eV. DD-RSH-CAM's share of exact exchange falls from 100% at short range to 22% at long range, which is the inverse of the crystal's electronic permittivity, and is half way between at 0.3 Å. Where a band edge is made of d levels whose shell isn't full, DD-RSH-CAM's gap can be far too wide: by 1 to 3 eV in the monoxides from MnO to NiO (Liu et al., 2020, J. Phys.: Condens. Matter 32, 015502). In our tests it is 0.7 eV too wide in TiO₂, whose shell is empty, and in LiCoO₂, whose cobalt has no moment, it is 6.5 eV where HSE06 gives 4.2.", "At each structure's end our DFT code searched for a lower electronic state, with the net spin free. The atoms were held in that search, so it can miss a state that is lower only once they have moved. For the states that count it found none more than 0.03 eV lower.", "At a charge of +3 the defect was also relaxed from the structure and spin that it has in HSE06, which gave no clearly lower state that it holds tightly.", "With r²SCAN, VASP also relaxed the states that are stable or nearly so in a larger supercell, of 190 atoms whose images lie 13.7 Å apart, and corrected them likewise. That changed their energies by −0.01 eV at +4, 0.00 eV at +3, +0.02 eV at +2, +0.01 eV at +1 and −0.06 eV at 0. DD-RSH-CAM wasn't run in that cell, and its energies at those charges are given the same changes. Any other charge takes the change of the nearest one that was repeated, or of that one's earlier structure where the larger cell chose another.", "As the Fermi level rises through the gap, the defect's charge goes from +4 to +3, then +2, then +1, then 0. (+4/+3) lies 1.12 eV above the valence-band top and 5.42 eV below the conduction-band bottom. (+3/+2) lies 1.48 eV above the valence-band top and 5.06 eV below the conduction-band bottom. (+2/+1) lies 2.10 eV above the valence-band top and 4.45 eV below the conduction-band bottom. (+1/0) lies 2.25 eV above the valence-band top and 4.29 eV below the conduction-band bottom. No negative state was found to be stable in the gap.", "Counting from the valence-band top, the study from r²SCAN's energies, in HSE06's gap of 5.4 eV, has (+4/+3) at 0.99 eV; (+3/+2) at 1.16 eV; (+2/+1) at 1.77 eV; (+1/0) at 1.86 eV.", "The defect's own relaxation in DD-RSH-CAM gained 0.22 eV at +4, 0.31 eV at +3, 0.10 eV at +2, 0.05 eV at +1 and 0.02 eV at 0.", "At a charge of +1 the defect can capture an electron from the conduction-band bottom, which frees 4.29 eV. The atoms then move, by 5.3 amu^½ Å in mass-weighted distance, and give 1.51 eV to phonons, so the emission peaks at 2.78 eV. Of that relaxation, 0.41 eV is the correction for the cell's size, mostly for the ions' polarisation beyond it. The motion and its forces are only those within the cell. By the forces that set off that motion, the phonons' mean energy is 57 meV, and so the Huang–Rhys factor is 26. That makes the band 0.69 eV wide at half its height in the cold, and 0.77 eV at 300 K. The two states' parabolas cross 1.3 eV up, which is the classical barrier to capture without light. Any error in DD-RSH-CAM's gap passes into these energies. Stiff modes rule the phonons' mean energy, so the Huang–Rhys factor is a lower bound. This isn't the light of a transition within Ag's own d or f shells, which wasn't calculated. This hybrid's light, as it's calculated here, wasn't checked against measurement.", "Where Ag has a partly filled d or f shell, its levels are less sure, since its starting structures and spins come from semilocal functionals, and a hybrid too can misplace such a shell.", "The charge +1 is stable by only 0.07 eV, which is within this method's error, so it may not be stable at all.", "The search can miss holes that are trapped on separate anions, and the hybrid was given a further start for them only where its notes say so, on one choice of atoms. So a state with several holes may lie lower than any here, by some tenths of an eV or more, which would move or add levels on the valence band's side."]}, "run_times": ["HSE06 single point, with a search for lower states, in our DFT code, 2 runs (80 atoms): 173 to 482 s each on 8 vCPUs (AMD EPYC).", "HSE06 relaxation, with a search for lower states, in our DFT code, 7 runs (80 atoms): 239 to 1,621 s each on 8 vCPUs (AMD EPYC, Intel Xeon).", "HSE06 band edges of the host in our DFT code (10 atoms): 16 s on 16 vCPUs (AMD EPYC).", "HSE06 relaxation of the host's own cell in our DFT code (10 atoms): 72 s on 8 vCPUs (Intel Xeon).", "HSE06 band edges of the host in our DFT code (10 atoms): 183 s on 8 vCPUs (Intel Xeon).", "DD-RSH-CAM single point, with a search for lower states, in our DFT code, 2 runs (80 atoms): 478 to 613 s each on 8 vCPUs (AMD EPYC, Intel Xeon).", "DD-RSH-CAM relaxation, with a search for lower states, in our DFT code, 7 runs (80 atoms): 610 to 8,419 s each on 8 vCPUs (AMD EPYC, Intel Xeon).", "DD-RSH-CAM band edges of the host in our DFT code (10 atoms): 32 s on 16 vCPUs (AMD EPYC).", "DD-RSH-CAM relaxation of the host's own cell in our DFT code (10 atoms): 115 s on 8 vCPUs (AMD EPYC).", "DD-RSH-CAM band edges of the host in our DFT code (10 atoms): 120 s on 8 vCPUs (AMD EPYC).", "HSE06 single point of a reference in our DFT code, 2 runs (1 atoms): 10 to 16 s each on 8 vCPUs (AMD EPYC).", "r²SCAN single point, with a search for lower states, in our DFT code, 6 runs (80 atoms): 71 to 133 s each on 8 vCPUs (AMD EPYC, Intel Xeon).", "r²SCAN single point of a reference in our DFT code, 2 runs (1 atoms): 3 to 4 s each on 8 vCPUs (AMD EPYC).", "G₀W₀ of the host in our DFT code (10 atoms): 7 s on 16 vCPUs (AMD EPYC).", "G₀W₀ of a doped supercell in our DFT code, 2 runs (80 atoms): 59 to 64 s each on 16 vCPUs (AMD EPYC)."]}